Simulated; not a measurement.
{"formula": "YCuGa3", "space_group": "I4mm", "property": "relaxed structure and formation energy", "method": {"name": "r²SCAN", "program": "dft", "known_error": "On alloys and other crystals with few anions or none in our tests, it missed measured formation enthalpies by 0.05 eV per atom and volumes by 1.5% on average. Its competing phases and elements may have used any of our builds. Put on one zero, their energies agreed within 0.13 meV per atom in nine of ten, but about one magnetic run in fifty ended in another state."}, "notes": ["A learned potential took the relaxation's first steps, and DFT finished it. No distortion of lower symmetry was looked for, except any that an order of spins or orbitals brings, so the crystal may be unstable against one.", "The hull is built from a list of measured and predicted phases of these elements, in the same method. Most of those were relaxed by a learned potential and then loosely by DFT, which in a few left the potential's cell as it was.", "In our tests the cohesive energies of 22 transition metals missed by 0.4 eV per atom on average, and a compound carries its elements' errors in proportion.", "The states at the Fermi level are averaged over about 0.1 eV.", "A label such as Ga1 counts that element's sites, in the structure's order.", "The formation energy is relative to hcp Y (ferromagnetic in r²SCAN, unlike the real metal; the moments lower that metal by about 40 meV per Y atom), fcc Cu and α-Ga."], "values": {"formation_energy_eV_per_atom": -0.542, "energy_above_hull_meV_per_atom": 0, "cohesive_energy_eV_per_atom": 3.85, "band_gap_eV": 0.0, "states_at_fermi_level_per_eV_per_atom": 0.24, "unenhanced_sommerfeld_coefficient_mJ_per_K2_per_mol_of_atoms": 0.55, "density_g_per_cm3": 6.84, "volume_Å3_per_atom": 17.57, "magnetic_order": "none", "dimensions_of_bonding": 3, "is_polar": true, "nearest_neighbours_Å": {"Cu–Ga": 2.33, "Y–Ga": 3.05}, "neighbours": {"Y": "12 Ga (4 at 3.05 and 8 at 3.34 Å) and 4 Cu at 3.17 Å", "Cu": "5 Ga (1 at 2.33 and 4 at 2.42 Å) and 4 Y at 3.17 Å", "Ga1": "1 Cu at 2.33 Å, 4 Ga at 2.62 Å and 4 Y at 3.05 Å", "Ga2": "2 Cu at 2.42 Å, 6 Ga (2 at 2.62 and 4 at 2.88 Å) and 4 Y at 3.34 Å [distorted cuboctahedron]"}, "lowest_mixture_of_other_formulas": [{"formula": "Y2Ga5", "space_group": "C2/m", "share_of_atoms": 0.467, "formation_energy_eV_per_atom": -0.669, "structure_is_by_analogy": true}, {"formula": "YCu6Ga6", "space_group": "Immm", "share_of_atoms": 0.433, "formation_energy_eV_per_atom": -0.304, "structure_is_by_analogy": true}, {"formula": "YGa2", "space_group": "P6/mmm", "share_of_atoms": 0.1, "formation_energy_eV_per_atom": -0.773, "structure_is_from": "the Materials Project"}], "energy_above_that_mixture_meV_per_atom": -20}, "structure": {"cell": {"a": 4.073, "c": 10.588}, "sites": [["Y", "2a", 0, 0, 0], ["Cu", "2a", 0, 0, 0.374], ["Ga", "2a", 0, 0, 0.5943], ["Ga", "4b", 0, 0.5, 0.2501]], "relaxed_in": "r²SCAN", "before_relaxation": {"source": "a calculated one from the Alexandria database", "space_group": "I4mm", "cell": {"a": 4.123, "c": 10.664}, "sites": [["Y", "2a", 0, 0, 0], ["Cu", "2a", 0, 0, 0.3748], ["Ga", "2a", 0, 0, 0.5949], ["Ga", "4b", 0, 0.5, 0.2509]]}}, "notes_on_the_results": {"notes": ["Another structure of this formula, one from the Materials Project in space group I-4m2, lies 11 meV per atom above the crystal.", "The relaxed crystal is itself among the listed phases, one built by analogy with a form of SmCuGa₃.", "No lower state came from starting with parallel spins."]}, "run_times": {"relaxation_and_ground_state": ["The learned potential PET-MAD, first guess at the structure, which DFT may not use (5 atoms): 11 s on 4 vCPUs (Intel Xeon).", "r²SCAN single point, 5 runs (5 atoms): from 6 s (400 k-points, light settings) to 11 s (972 k-points) on 4 vCPUs (AMD EPYC), summing to 45 s.", "r²SCAN relaxation, 2 runs (5 atoms): 22 s (972 k-points, 5 steps) and 25 s (512 k-points, 8 steps) on 4 vCPUs (AMD EPYC).", "r²SCAN single point with band energies (5 atoms, 512 k-points, bands at 210 k-points): 16 s on 4 vCPUs (AMD EPYC).", "Together these used 7.9 vCPU-minutes."]}}